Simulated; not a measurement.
{"formula": "Sr3ZnRu2O9", "space_group": "P-3m1", "property": "magnetic ground state among collinear orders", "method": {"name": "r²SCAN", "program": "dft", "known_error": "On insulators without a U in our tests, it told rightly whether a magnet has a net moment or is an antiferromagnet in 124 of 135, missed measured ordered moments by 0.4 μB on average, and gave an order to 9 of 22 that really have none. Its competing phases and elements may have used any of our builds. Put on one zero, their energies agreed within 0.13 meV per atom in nine of ten, but about one magnetic run in fifty ended in another state."}, "notes": ["The moments are spins alone, and a site's is that within a sphere whose radius is about 0.4 of its atom's shortest bond. That holds only a third to three quarters of a 4d or 5d ion's spin.", "A label such as O2 counts that element's sites, in the structure's order."], "caution": "Some of these results are doubtful; see the notes after them.", "values": {"magnetic_order": "antiferromagnetic", "kind_of_order_is_decided_in_this_method": true, "net_moment_μB_per_formula_unit": 0.0, "site_moments_μB": {"Ru": [1.41, -1.41], "O2": [0.15, -0.15]}, "list_of_orders": [{"order": "the ground state's order (spins opposed in all of the Ru–Ru pairs at 4.00 Å and all at 5.51 Å)", "energy_meV_per_magnetic_atom": -137}, {"order": "spins opposed in 2/3 of the Ru–Ru pairs at 4.00 Å and 2/3 at 5.51 Å", "energy_meV_per_magnetic_atom": -112}, {"order": "spins opposed in all of the Ru–Ru pairs at 4.00 Å and none at 5.51 Å", "energy_meV_per_magnetic_atom": -108}, {"order": "spins opposed in 2/3 of the Ru–Ru pairs at 4.00 Å and 1/3 at 5.51 Å", "energy_meV_per_magnetic_atom": -104}, {"order": "parallel spins", "energy_meV_per_magnetic_atom": 0}]}, "structure": {"cell": {"a": 5.571, "c": 6.833}, "sites": [["Sr", "1a", 0, 0, 0], ["Sr", "2d", "1/3", "2/3", 0.3388], ["Zn", "1b", 0, 0, 0.5], ["Ru", "2d", "1/3", "2/3", 0.8302], ["O", "3e", 0.5, 0, 0], ["O", "6i", 0.1714, 0.8286, 0.6737]], "relaxed_in": "r²SCAN", "starting_structure": "a calculated one from the Alexandria database"}, "ground_state": {"method": "r²SCAN", "program": "dft", "energy_above_hull_meV_per_atom": 8}, "notes_on_the_results": {"notes": ["By their coarse meshes of k-points, the list's energies can be several meV off.", "The crystal lies 8 meV per atom above another structure of this formula, one built by analogy with a form of Sr₃CaRu₂O₉, in space group P2_1/c.", "Spins are opposed in all of the Ru–Ru pairs at 3.97 Å and in all at 5.54 Å. The spins form alternating (001) layers, 2.3 to 4.5 Å apart. The pairs that O bridges at over 140° are Ru–O–Ru at 3.97 Å (180°), all opposed.", "This is the lowest state found from nine collinear starts. The list's distances and energies, per Ru, are from rougher runs with fewer k-points, on the structure relaxed from parallel spins. With the two compared states relaxed and with the full k-points, this state lies 146 meV per Ru below parallel spins. The list leaves out further states, from −76 up.", "Without a U, the gap in r²SCAN of a compound with moments on an open d shell can be several times too narrow.", "The ground state leaves out spin–orbit coupling, which is strong on Ru, and can change or remove the moments, and with them the order and any gap."]}}